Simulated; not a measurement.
{"formula": "Rb3Ta2AsS11", "space_group": "Cc", "property": "electric field gradients and quadrupole couplings", "method": {"name": "r²SCAN+rVV10", "program": "dft", "known_error": "In our tests on 74 crystals, 83 quadrupole couplings of various elements lay typically 10% from the measured ones, and within 25% four times in five, though small ones can be far off."}, "notes": ["The gradients are for atoms at rest. Vzz is the tensor's principal value of largest size. A coupling is the size of eQVzz/h, for the isotope's tabulated quadrupole moment Q (Stone, IAEA, INDC(NDS)-0833, 2021). A site's number counts its element's sites in the structure's order.", "Spin–orbit coupling is left out, which can move the gradients at and beside Ta. In our tests it moved some heavy elements' by next to nothing, and Bi's in Bi₂Se₃ by over half.", "The remaining notes are on the crystal's structure and ground state.", "The gap in r²SCAN+rVV10 is typically 20 to 30% too narrow, by our tests."], "structure": {"cell": {"a": 14.492, "b": 12.793, "c": 9.602, "beta": 99.45}, "sites": [["Rb", "4a", 0, 0.0655, 0], ["Rb", "4a", 0.1175, 0.4188, 0.7573], ["Rb", "4a", 0.2478, 0.0782, 0.6701], ["Ta", "4a", 0.1998, 0.2303, 0.2773], ["Ta", "4a", 0.3851, 0.2928, 0.091], ["As", "4a", 0.4656, 0.1568, 0.8296], ["S", "4a", 0.0317, 0.1672, 0.681], ["S", "4a", 0.0959, 0.3047, 0.074], ["S", "4a", 0.1177, 0.3424, 0.4293], ["S", "4a", 0.1328, 0.0826, 0.3308], ["S", "4a", 0.202, 0.2085, 0.0217], ["S", "4a", 0.2986, 0.4566, 0.0359], ["S", "4a", 0.3052, 0.4057, 0.2415], ["S", "4a", 0.332, 0.2509, 0.473], ["S", "4a", 0.3658, 0.1673, 0.3024], ["S", "4a", 0.3997, 0.3151, 0.8379], ["S", "4a", 0.4012, 0.1032, 0.0196]], "relaxed_in": "r²SCAN+rVV10", "starting_structure": "a measured one from the Crystallography Open Database"}, "values": {"sites": {"Rb1": {"Vzz_1e21_V_per_m2": 1.18, "asymmetry": 0.78, "isotope": "87Rb", "quadrupole_coupling_size_MHz": 3.82, "highest_NQR_line_MHz": 2.09}, "Rb2": {"Vzz_1e21_V_per_m2": -4.51, "asymmetry": 0.59, "isotope": "87Rb", "quadrupole_coupling_size_MHz": 14.6, "highest_NQR_line_MHz": 7.7}, "Rb3": {"Vzz_1e21_V_per_m2": -4.44, "asymmetry": 0.61, "isotope": "87Rb", "quadrupole_coupling_size_MHz": 14.3, "highest_NQR_line_MHz": 7.59}, "Ta1": {"Vzz_1e21_V_per_m2": -4.51, "asymmetry": 0.6, "isotope": "181Ta", "quadrupole_coupling_size_MHz": 345, "highest_NQR_line_MHz": 71.2}, "Ta2": {"Vzz_1e21_V_per_m2": 10.9, "asymmetry": 0.27, "isotope": "181Ta", "quadrupole_coupling_size_MHz": 838, "highest_NQR_line_MHz": 178}, "As": {"Vzz_1e21_V_per_m2": -19.2, "asymmetry": 0.42, "Vzz_axis": "at 57° to its shortest bond (to S)", "isotope": "75As", "quadrupole_coupling_size_MHz": 145, "highest_NQR_line_MHz": 74.4}, "S1": {"Vzz_1e21_V_per_m2": -3.22, "asymmetry": 0.59, "isotope": "33S", "quadrupole_coupling_size_MHz": 5.4, "highest_NQR_line_MHz": 2.85}, "S2": {"Vzz_1e21_V_per_m2": 24.0, "asymmetry": 0.49, "isotope": "33S", "quadrupole_coupling_size_MHz": 40.3, "highest_NQR_line_MHz": 21.0}, "S3": {"Vzz_1e21_V_per_m2": 15.9, "asymmetry": 0.67, "isotope": "33S", "quadrupole_coupling_size_MHz": 26.7, "highest_NQR_line_MHz": 14.3}, "S4": {"Vzz_1e21_V_per_m2": -3.78, "asymmetry": 0.45, "isotope": "33S", "quadrupole_coupling_size_MHz": 6.35, "highest_NQR_line_MHz": 3.28}, "S5": {"Vzz_1e21_V_per_m2": 22.1, "asymmetry": 0.39, "isotope": "33S", "quadrupole_coupling_size_MHz": 37.0, "highest_NQR_line_MHz": 19.0}, "S6": {"Vzz_1e21_V_per_m2": 22.4, "asymmetry": 0.62, "isotope": "33S", "quadrupole_coupling_size_MHz": 37.6, "highest_NQR_line_MHz": 20.0}, "S7": {"Vzz_1e21_V_per_m2": 20.8, "asymmetry": 0.47, "isotope": "33S", "quadrupole_coupling_size_MHz": 34.9, "highest_NQR_line_MHz": 18.1}, "S8": {"Vzz_1e21_V_per_m2": 23.7, "asymmetry": 0.55, "isotope": "33S", "quadrupole_coupling_size_MHz": 39.8, "highest_NQR_line_MHz": 20.9}, "S9": {"Vzz_1e21_V_per_m2": 20.4, "asymmetry": 0.27, "isotope": "33S", "quadrupole_coupling_size_MHz": 34.3, "highest_NQR_line_MHz": 17.3}, "S10": {"Vzz_1e21_V_per_m2": 15.6, "asymmetry": 0.46, "isotope": "33S", "quadrupole_coupling_size_MHz": 26.2, "highest_NQR_line_MHz": 13.5}, "S11": {"Vzz_1e21_V_per_m2": 14.9, "asymmetry": 0.6, "isotope": "33S", "quadrupole_coupling_size_MHz": 25.0, "highest_NQR_line_MHz": 13.3}}}, "ground_state": {"method": "r²SCAN+rVV10", "program": "dft", "energy_above_hull_meV_per_atom": 0, "magnetic_order": "none"}, "notes_on_the_results": {"notes": ["By Löwdin's projections, As's p orbital along the axis of Vzz holds 1.18 electrons, and the two across it 0.83 each on average. These counts move charge from anions to cations, so they compare only between sites with like neighbours, and to about 0.03 electron. In our tests such counts followed large changes of a gradient, but not always those of about 10%."]}, "run_times": {"this_property": ["r²SCAN+rVV10 single point with electric field gradients (34 atoms, 48 k-points): 47 s on 16 vCPUs (AMD EPYC).", "r²SCAN+rVV10 single point (34 atoms, 48 k-points): 61 s on 16 vCPUs (AMD EPYC).", "Together these used 29 vCPU-minutes."]}}